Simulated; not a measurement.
{"formula": "CsAlCl4", "space_group": "Pnma", "property": "Seebeck coefficient against doping and temperature", "of": {"carriers": "electrons"}, "method": {"name": "Boltzmann equation at a constant relaxation time, on r²SCAN's bands with spin–orbit coupling and without rVV10", "program": "The DFT code and BoltzTraP2 26.3.1", "known_error": "In our only tests with gaps over 1 eV in r²SCAN, on three oxides and TiCoSb, whose gaps reach 2.2 eV, it fell short of all 14 measured coefficients, typically by a third. Our checks add no k-points between the lines that a note describes, so a value can occasionally be off by several times what they show, above all where many bands cross near an edge, as in a supercell."}, "notes": ["Each mass is that of one parabolic band with as many electrons and the same conductivity or Seebeck coefficient.", "The values without an axis are for grains of all orientations side by side.", "While one sign of carrier conducts, the coefficient depends on how the relaxation time changes with energy, and not on its length. The second set of values has scattering in proportion to the density of states, which in doped crystals missed measurements by more, nearly always falling short, and sometimes had the wrong sign.", "The highest power factor is sought among the dopings of 10¹⁷ to 10²¹ per cm³ that give the coefficient the carriers' own sign, and leave the Fermi level within 0.5 eV of the gap.", "Doping only moves the Fermi level in the static crystal's bands, which is crude at 10²¹ per cm³. Phonon drag and polarons are left out, and whether the crystal can be so doped or so heated isn't calculated.", "The remaining notes are on the crystal's structure and ground state.", "The gap of a halide in r²SCAN+rVV10 is typically 25 to 35% too narrow, by our tests."], "caution": "Some of these results are doubtful; see the notes after them.", "structure": {"cell": {"a": 11.567, "b": 6.985, "c": 9.224}, "sites": [["Cs", "4c", 0.1799, 0.25, 0.1698], ["Al", "4c", 0.0736, 0.25, 0.6935], ["Cl", "4c", 0.2226, 0.25, 0.5555], ["Cl", "4c", 0.4148, 0.25, 0.9251], ["Cl", "8d", 0.0832, 0.0032, 0.8316]], "relaxed_in": "r²SCAN+rVV10", "starting_structure": "a measured one from the Crystallography Open Database"}, "values": {"net_doping_per_cm3": [1e+18, 1e+19, 1e+20, 1e+21], "seebeck_coefficient_microvolt_per_K": {"300 K": [-386, -197, -60, null], "600 K": [-476, -282, -112, null], "900 K": [-530, -334, -152, null]}, "seebeck_coefficient_with_scattering_by_density_of_states_microvolt_per_K": {"300 K": [-341, -157, -37, null], "600 K": [-428, -235, -74, null], "900 K": [-479, -283, -106, null]}, "seebeck_coefficient_by_axis_microvolt_per_K": {"a": {"300 K": [-386, -197, -60, null], "600 K": [-476, -281, -112, null], "900 K": [-529, -332, -151, null]}, "b": {"300 K": [-386, -198, -61, null], "600 K": [-477, -282, -113, null], "900 K": [-531, -335, -154, null]}, "c": {"300 K": [-386, -197, -60, null], "600 K": [-476, -281, -111, null], "900 K": [-530, -334, -152, null]}}, "conductivity_over_relaxation_time_1e18_per_ohm_m_s": {"300 K": [0.063, 0.63, 5.9, null], "600 K": [0.061, 0.61, 5.8, null], "900 K": [0.059, 0.59, 5.6, null]}, "conductivity_over_relaxation_time_by_axis_1e18_per_ohm_m_s": {"a": {"300 K": [0.064, 0.64, 6.0, null], "600 K": [0.062, 0.61, 5.8, null], "900 K": [0.059, 0.59, 5.6, null]}, "b": {"300 K": [0.063, 0.63, 6.0, null], "600 K": [0.061, 0.61, 5.8, null], "900 K": [0.059, 0.59, 5.7, null]}, "c": {"300 K": [0.063, 0.62, 5.9, null], "600 K": [0.061, 0.6, 5.7, null], "900 K": [0.058, 0.58, 5.5, null]}}, "fermi_level_above_the_conduction_band_bottom_eV": {"300 K": [-0.05, 0.02, 0.17, null], "600 K": [-0.16, -0.03, 0.16, null], "900 K": [-0.29, -0.1, 0.13, null]}, "conductivity_mass_in_electron_masses": {"300 K": [0.44, 0.45, 0.47, null], "600 K": [0.46, 0.46, 0.49, null], "900 K": [0.48, 0.48, 0.5, null]}, "seebeck_mass_in_electron_masses": {"300 K": [0.43, 0.44, 0.44, null], "600 K": [0.44, 0.44, 0.44, null], "900 K": [0.44, 0.44, 0.45, null]}, "highest_power_factor_over_relaxation_time_1e10_W_per_m_K2_s": {"300 K": 2.7, "600 K": 7.4, "900 K": 13}, "doping_at_that_power_factor_per_cm3": {"300 K": 3e+19, "600 K": 7e+19, "900 K": 1e+20}, "seebeck_coefficient_at_that_power_factor_microvolt_per_K": {"300 K": -132, "600 K": -136, "900 K": -140}, "gap_of_these_bands_eV": 6.32}, "ground_state": {"method": "r²SCAN+rVV10", "program": "dft", "energy_above_hull_meV_per_atom": 0, "magnetic_order": "none"}, "notes_on_the_results": {"notes": ["The bands have a gap of 6.32 eV, against a gap of 6.33 eV without spin–orbit coupling.", "Within 0.3 eV of their bottom, the conduction bands have minima at Γ (one valley).", "The sums count the calculated bands' states within 1.2 eV of the band edges, with BoltzTraP2's limit on the Fermi function's argument (fd._FD_XMAX) set to 60. For the second set, our script finds the mean squared velocity at each energy in bins of 0.005 meV, on up to eight randomly shifted k-meshes.", "BoltzTraP2 interpolated the bands from 306 k-points that symmetry leaves distinct, and misses further points near the edges by about 1 meV. The crystal's lattice planes lie up to 11.6 Å apart, so each k-point near a band edge was put on a line of 16 across the zone, at right angles to those planes. As a check, the sums were repeated with lines of half as many, and with a Fourier series that is smoother from one line to the next, each time with other random shifts. That changes the given tables of Seebeck coefficients and conductivities by 1% or less, with a coefficient's size taken as at least 86 μV/K and at most 500.", "A null Seebeck coefficient at one doping is where the Fermi level would lie over 0.5 eV beyond the gap, which wasn't calculated."]}, "run_times": {"this_property": ["r²SCAN single point (24 atoms, 18 k-points): 14 s on 4 vCPUs (AMD EPYC).", "r²SCAN single point (24 atoms, 48 k-points): 9 s on 16 vCPUs (AMD EPYC).", "r²SCAN single point with band energies (24 atoms, 18 k-points, bands at 44 k-points): 17 s on 16 vCPUs (AMD EPYC).", "r²SCAN single point with band energies (24 atoms, 18 k-points, bands at 4 k-points): 12 s on 4 vCPUs (AMD EPYC).", "r²SCAN+SOC single point with band energies, 3 runs (24 atoms, 18 k-points): from 27 s (bands at 16 k-points) to 51 s (bands at 25 k-points) on 16 vCPUs, summing to 1.9 min.", "r²SCAN+SOC single point with band energies, 2 runs (24 atoms, 18 k-points): 1.9 min (bands at 120 k-points) and 4.3 min (bands at 121 k-points) on 16 vCPUs (Intel Xeon).", "BoltzTraP2, band interpolation and Boltzmann transport, 3 runs (24 atoms, 35 bands): from 31 s to 33 s (both of those: 306 irreducible k-points) on 4 vCPUs (AMD EPYC), summing to 97 s.", "BoltzTraP2, band interpolation and search for valleys (24 atoms, 35 bands, 71 irreducible k-points): 2 s on 4 vCPUs (AMD EPYC).", "Together these used 2.4 vCPU-hours."]}}